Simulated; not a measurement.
{"material": "amorphous SiO₂/largely crystalline HfO₂ with an oxide layer of 50% B and 50% Sc", "family": "dipole layers between amorphous silica and largely crystalline hafnia", "design": {"dopant": "B", "codopant": "Sc", "share": 50}, "added_cations_1e14_per_cm2": {"B": 3.63, "Sc": 3.63}, "method": "Learned potentials made this structure. NEP89 quenched the two films, and PET-MAD relaxed them, and then, with every mass set to 25 u, melted the middle of the stack at 5000 K, held it at 3200 K for 4.5 ps, cooled it to 1400 K in 9 ps and then to 100 K, and relaxed it. r²SCAN at 500 eV (PAW, Γ point, dipole correction) then relaxed it for up to 12 steps, towards 0.12 eV/Å. Atoms tagged 0 stayed where the potentials put them, and those tagged 2 moved as one body. The undoped stacks' and crystalline oxides' values were calculated beforehand in the DFT code, with the same PAW files. A threshold shift is the vacuum step of a blank, which is the same stack with a layer of HfO₂, less this stack's.", "check_against_measurements": "This method missed its check: for six elements, differences between mean shifts were 0.32 V off, where 0.25 was allowed and predicting no change gives 0.44. That supports a large change's direction, and not its size. The other quantities are unchecked. No measured shift was compared for B. Measured with Sc alone, in other stacks: −0.05 V for a whole film of its oxide, with fixed charge taken out (Adachi et al., ECS Transactions 11(4), 157, 2007).", "limits": "There is no silicon channel, gate metal or fixed charge, and the layer was put at the interface by hand. The potentials have no explicit long-range electrostatics. PET-MAD's energies favour large dipoles more than r²SCAN's do, so it probably exaggerates differences between layers. The slab's free faces can set its gap. The melt's height is fixed by an assumed volume for each oxide, which the added thickness mostly repeats.", "note": "This is one small glass. Its step scatters from glass to glass by 0.6 to 1.2 V, depending on the layer, so only the mean of many is a prediction. A state's shares are as the DFT code divides it among the atoms, and another division would give other shares.", "zero_of_the_shifts": "The blank only adds HfO₂ to HfO₂, which should shift nothing, yet its vacuum step lies 0.26 ± 0.05 V from that of the stack with no layer, for an unknown cause. So the zero of these shifts is unsure by about that much, and those from the blank were mostly more negative than the measured ones. This layer's mean shift is negative from the blank and positive from the stack with no layer, so the calculation doesn't show which way it moves a threshold.", "threshold_shift_of_all_cells_V": {"mean": -0.208, "standard_error": 0.075, "cells": 126, "mean_from_the_stack_with_no_layer": 0.061}, "r2SCAN": {"vacuum_step_hafnia_less_silica_eV": -1.291, "slab_gap_eV": 3.927, "highest_filled_state_shares": {"Si": 0.03, "O": 0.95, "Hf": 0.01, "B": 0.0, "Sc": 0.01}, "lowest_empty_state_shares": {"Si": 0.01, "O": 0.24, "Hf": 0.03, "B": 0.01, "Sc": 0.72}, "threshold_shift_V": -0.731, "largest_force_left_eV_per_angstrom": 0.101, "dopants": {"B": {"effective_coordination_number": 2.98, "oxygen_bond_angstrom": 1.369, "share_of_its_oxygens_on_Si": 0.58, "share_of_its_oxygens_on_Hf": 0.42}, "Sc": {"effective_coordination_number": 5.09, "oxygen_bond_angstrom": 2.101, "share_of_its_oxygens_on_Si": 0.42, "share_of_its_oxygens_on_Hf": 0.68}}, "Si_O_Si_bridges": 40, "oxygens_on_one_Si": 16, "O_O_bonds": 0}, "structure_from_the_learned_potentials": {"cell_angstrom": [10.5, 10.5, 29.0], "elements": "Si O Si O Si O Si Si O O O Si O Si O O O Si O O O O Si O Si O O O O Si O O O O O O Si Si Si Si Si O O O O O Si O O O O O O O O O Si O O O Si Si O O O Si O Si O O Si Si O O Hf Hf O O Hf O Hf O O O O Hf Hf O Hf O Hf O O Hf O O O O O Hf O Hf O O O O Hf O O O O Hf O O Hf O O Hf Hf O O Hf O Hf Hf O Hf O O O Hf O O O Hf O O O O O O Hf Hf O O O O B O Sc O O O B O B O O Sc Sc B Sc O O", "tags": "01010000111111011111110110011001001011101000011110000010000101001101001012122112212112211222111221112121111122121111221112221212122122122212122211111111111111111111", "positions_angstrom": [[3.743, 9.258, 7.452], [7.059, 3.086, 12.604], [0.996, 9.025, 6.61], [4.871, 4.376, 10.866], [5.669, 6.847, 7.618], [3.729, 0.395, 7.665], [1.188, 6.043, 6.291], [9.689, 3.949, 6.06], [8.641, 8.074, 13.555], [1.508, 3.223, 17.85], [7.36, 9.951, 12.235], [8.752, 1.3, 9.536], [1.862, 6.853, 9.986], [1.89, 5.292, 10.358], [6.398, 7.084, 9.043], [7.604, 5.954, 14.802], [3.337, 2.337, 11.125], [8.139, 3.774, 11.546], [0.35, 4.753, 10.141], [9.27, 0.102, 10.519], [3.075, 0.297, 12.691], [1.518, 2.28, 13.304], [3.985, 4.706, 6.412], [3.238, 10.258, 15.304], [4.224, 5.329, 12.029], [5.349, 4.508, 5.487], [6.988, 3.467, 7.32], [8.629, 2.66, 10.461], [1.083, 1.083, 11.079], [10.188, 5.199, 8.725], [9.614, 4.097, 7.687], [0.029, 9.869, 12.903], [8.946, 6.193, 9.01], [3.477, 3.138, 6.651], [2.583, 5.131, 11.844], [4.702, 2.614, 8.732], [2.273, 1.541, 12.06], [7.566, 8.388, 12.386], [3.945, 3.342, 9.996], [4.295, 1.884, 7.348], [4.006, 10.218, 13.87], [2.595, 9.152, 6.303], [4.532, 5.652, 7.663], [8.241, 4.316, 5.354], [0.747, 9.041, 8.221], [2.751, 4.28, 9.402], [8.948, 6.901, 14.661], [7.938, 7.631, 11.022], [10.116, 5.931, 14.124], [8.18, 1.117, 6.316], [0.695, 7.567, 5.944], [9.844, 1.242, 8.325], [0.072, 10.287, 6.122], [0.232, 5.026, 5.473], [1.049, 9.068, 10.704], [2.716, 5.594, 5.887], [6.854, 4.629, 6.169], [5.634, 1.477, 6.536], [7.288, 1.22, 8.727], [4.096, 8.594, 13.473], [9.772, 1.103, 6.674], [0.164, 10.264, 11.342], [5.046, 8.304, 7.115], [3.22, 8.6, 8.845], [7.472, 5.054, 10.766], [7.646, 6.459, 9.941], [6.85, 6.189, 6.679], [1.701, 8.372, 9.424], [0.929, 5.877, 7.902], [10.278, 2.436, 5.876], [0.106, 2.128, 14.146], [7.044, 1.832, 7.231], [6.486, 6.182, 18.747], [3.031, 3.034, 21.633], [0.233, 8.086, 17.606], [1.782, 6.526, 23.219], [5.886, 4.781, 23.643], [1.705, 1.256, 19.562], [2.925, 10.115, 19.39], [0.636, 4.777, 23.646], [1.783, 3.028, 23.219], [7.161, 8.578, 19.148], [8.281, 3.028, 21.634], [6.616, 3.366, 18.557], [7.001, 0.773, 17.139], [9.694, 8.276, 22.115], [7.033, 3.029, 23.22], [9.506, 3.022, 17.962], [2.763, 3.028, 19.48], [0.638, 8.277, 23.64], [4.445, 8.28, 22.115], [5.56, 10.03, 21.83], [4.183, 2.924, 17.952], [0.217, 4.728, 18.35], [9.835, 9.973, 17.921], [0.638, 1.279, 23.642], [8.28, 6.532, 21.633], [9.574, 1.284, 19.979], [4.056, 6.543, 17.933], [5.199, 4.753, 18.051], [3.079, 4.782, 23.592], [5.42, 8.11, 18.257], [0.308, 6.525, 21.83], [1.537, 4.81, 19.856], [1.718, 8.462, 19.089], [9.528, 8.281, 19.994], [5.552, 1.435, 18.423], [5.816, 8.078, 16.335], [0.31, 3.029, 21.829], [3.029, 10.028, 21.632], [5.54, 4.94, 16.049], [9.695, 4.777, 22.116], [9.423, 6.46, 17.986], [4.12, 4.773, 19.889], [7.337, 1.091, 13.354], [9.307, 1.64, 13.296], [8.33, 1.282, 23.591], [1.781, 10.027, 23.217], [8.514, 10.07, 19.47], [1.387, 6.334, 17.785], [5.405, 0.493, 13.859], [9.695, 1.279, 22.116], [5.887, 1.279, 23.645], [7.031, 6.53, 23.218], [8.282, 2.847, 19.522], [3.08, 8.279, 23.59], [2.71, 6.58, 19.434], [3.079, 1.281, 23.585], [4.127, 8.206, 19.977], [8.327, 4.78, 23.588], [4.445, 4.78, 22.116], [9.196, 4.774, 19.937], [8.33, 8.279, 23.592], [8.279, 10.03, 21.634], [8.22, 6.716, 19.529], [5.559, 3.029, 21.831], [3.03, 6.529, 21.633], [5.888, 8.282, 23.642], [4.211, 1.352, 20.014], [0.306, 10.028, 21.83], [4.66, 10.049, 18.224], [4.447, 1.279, 22.114], [7.033, 10.029, 23.22], [5.559, 6.531, 21.828], [1.243, 9.048, 15.975], [6.192, 7.717, 13.044], [7.031, 2.237, 15.211], [9.923, 4.64, 13.707], [7.068, 1.092, 19.699], [6.49, 4.066, 14.497], [4.943, 5.09, 13.473], [0.247, 1.154, 15.458], [8.03, 0.124, 15.081], [2.24, 9.992, 16.201], [2.188, 0.154, 17.405], [4.849, 7.816, 12.658], [9.308, 4.393, 12.505], [10.302, 3.678, 14.59], [0.49, 1.42, 17.838], [9.991, 9.782, 14.778], [7.365, 1.035, 15.893], [5.694, 6.753, 15.051], [4.391, 6.946, 11.732], [9.518, 7.888, 15.816]]}, "structure_after_r2SCAN": {"cell_angstrom": [10.5, 10.5, 29.0], "elements": "Si O Si O Si O Si Si O O O Si O Si O O O Si O O O O Si O Si O O O O Si O O O O O O Si Si Si Si Si O O O O O Si O O O O O O O O O Si O O O Si Si O O O Si O Si O O Si Si O O Hf Hf O O Hf O Hf O O O O Hf Hf O Hf O Hf O O Hf O O O O O Hf O Hf O O O O Hf O O O O Hf O O Hf O O Hf Hf O O Hf O Hf Hf O Hf O O O Hf O O O Hf O O O O O O Hf Hf O O O O B O Sc O O O B O B O O Sc Sc B Sc O O", "tags": "01010000111111011111110110011001001011101000011110000010000101001101001012122112212112211222111221112121111122121111221112221212122122122212122211111111111111111111", "positions_angstrom": [[3.743, 9.258, 7.452], [6.951, 3.156, 12.484], [0.996, 9.025, 6.61], [4.875, 4.454, 10.73], [5.669, 6.847, 7.618], [3.729, 0.395, 7.665], [1.188, 6.043, 6.291], [9.689, 3.949, 6.06], [8.559, 8.256, 13.386], [1.366, 3.389, 17.488], [7.246, 10.088, 12.019], [8.742, 1.325, 9.519], [1.752, 6.915, 9.998], [1.872, 5.346, 10.309], [6.398, 7.084, 9.043], [7.544, 6.095, 14.578], [3.266, 2.475, 11.062], [8.074, 3.824, 11.467], [0.354, 4.748, 10.133], [9.24, 0.111, 10.476], [2.903, 0.459, 12.579], [1.37, 2.496, 13.157], [3.985, 4.706, 6.412], [3.179, 10.267, 15.1], [4.241, 5.442, 11.857], [5.349, 4.508, 5.487], [6.988, 3.467, 7.32], [8.607, 2.709, 10.406], [0.974, 1.252, 10.953], [10.188, 5.199, 8.725], [9.614, 4.097, 7.687], [0.006, 10.045, 12.836], [8.946, 6.193, 9.01], [3.477, 3.138, 6.651], [2.606, 5.205, 11.771], [4.702, 2.614, 8.732], [2.145, 1.722, 11.951], [7.502, 8.533, 12.202], [3.916, 3.421, 9.919], [4.295, 1.884, 7.348], [3.898, 10.315, 13.656], [2.595, 9.152, 6.303], [4.532, 5.652, 7.663], [8.241, 4.316, 5.354], [0.747, 9.041, 8.221], [2.74, 4.372, 9.314], [8.87, 7.063, 14.461], [7.97, 7.708, 10.918], [10.059, 6.103, 13.946], [8.18, 1.117, 6.316], [0.695, 7.567, 5.944], [9.844, 1.242, 8.325], [0.072, 10.287, 6.122], [0.232, 5.026, 5.473], [1.123, 9.218, 10.692], [2.716, 5.594, 5.887], [6.854, 4.629, 6.169], [5.634, 1.477, 6.536], [7.288, 1.22, 8.727], [3.992, 8.736, 13.127], [9.772, 1.103, 6.674], [0.159, 10.378, 11.276], [5.046, 8.304, 7.115], [3.22, 8.6, 8.845], [7.401, 5.098, 10.706], [7.649, 6.49, 9.909], [6.85, 6.189, 6.679], [1.699, 8.43, 9.436], [0.929, 5.877, 7.902], [10.278, 2.436, 5.876], [-0.028, 2.302, 14.006], [7.044, 1.832, 7.231], [6.33, 6.362, 18.398], [2.896, 3.23, 21.229], [0.047, 8.255, 17.429], [1.647, 6.722, 22.816], [5.75, 4.977, 23.24], [1.571, 1.443, 19.242], [2.809, 10.303, 19.025], [0.501, 4.973, 23.242], [1.648, 3.224, 22.816], [7.01, 8.744, 18.78], [8.146, 3.224, 21.23], [6.487, 3.54, 18.154], [7.126, 0.848, 17.069], [9.559, 8.472, 21.712], [6.898, 3.225, 22.816], [9.356, 3.219, 17.576], [2.61, 3.203, 19.098], [0.503, 8.473, 23.236], [4.31, 8.476, 21.711], [5.425, 10.226, 21.426], [4.049, 3.098, 17.592], [0.081, 4.899, 17.977], [9.694, 10.192, 17.514], [0.503, 1.475, 23.239], [8.145, 6.728, 21.229], [9.419, 1.47, 19.544], [3.91, 6.712, 17.539], [5.054, 4.922, 17.727], [2.944, 4.978, 23.188], [5.28, 8.28, 17.88], [0.173, 6.721, 21.426], [1.402, 4.978, 19.485], [1.6, 8.64, 18.797], [9.4, 8.491, 19.512], [5.429, 1.624, 18.098], [5.704, 8.267, 15.969], [0.175, 3.225, 21.425], [2.894, 10.224, 21.228], [5.467, 5.075, 15.766], [9.56, 4.973, 21.713], [9.255, 6.586, 17.631], [3.978, 4.968, 19.522], [7.213, 1.169, 13.209], [9.174, 1.804, 13.172], [8.195, 1.478, 23.187], [1.646, 10.223, 22.813], [8.279, 10.32, 18.987], [1.234, 6.529, 17.46], [5.291, 0.603, 13.661], [9.56, 1.475, 21.712], [5.752, 1.475, 23.241], [6.896, 6.726, 22.815], [8.14, 3.054, 19.138], [2.945, 8.475, 23.186], [2.577, 6.756, 19.057], [2.944, 1.476, 23.181], [4.003, 8.393, 19.582], [8.192, 4.976, 23.184], [4.31, 4.976, 21.712], [9.068, 4.951, 19.564], [8.195, 8.475, 23.188], [8.144, 10.226, 21.23], [8.064, 6.904, 19.152], [5.424, 3.225, 21.427], [2.895, 6.725, 21.229], [5.753, 8.478, 23.238], [4.077, 1.542, 19.624], [0.171, 10.224, 21.426], [4.571, 10.24, 17.855], [4.312, 1.475, 21.71], [6.898, 10.225, 22.817], [5.424, 6.727, 21.424], [1.132, 9.163, 15.76], [6.116, 7.863, 12.814], [6.924, 2.303, 15.138], [9.83, 4.798, 13.594], [6.869, 1.341, 19.461], [6.493, 4.17, 14.355], [4.988, 5.259, 13.277], [0.133, 1.322, 15.3], [7.928, 0.204, 14.914], [2.135, 10.088, 15.96], [2.073, 0.322, 17.118], [4.786, 7.951, 12.375], [9.207, 4.509, 12.412], [10.166, 3.845, 14.504], [0.318, 1.591, 17.536], [9.912, 9.913, 14.681], [7.356, 1.117, 15.771], [5.607, 6.862, 14.762], [4.379, 7.04, 11.467], [9.395, 8.051, 15.621]]}, "run_times": ["melt and quench of 2 cells with the learned potential PET-MAD, 64 runs (164 atoms): 2,344 to 6,112 s each on 4 vCPUs (AMD EPYC, Intel Xeon).", "r²SCAN relaxation, 128 runs (164 atoms): 100 to 1,274 s each on 16 vCPUs (AMD EPYC, Intel Xeon).", "HSE06 single point, 4 runs (164 atoms): 484 to 896 s each on 16 vCPUs (AMD EPYC, Intel Xeon)."]}